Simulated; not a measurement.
{"series": "W((CH3)3CN)2(CH3NCH2)(N(CH3)2)*, on the clean faces of conductors", "what_changes": "the face", "about": "These values are gathered from the members' own records, and the series may have further members that aren't given here. A pair of members is compared in the methods that have both. The methods disagree on it if two put it in opposite orders, each by more than any stated margin, and it's otherwise too close to tell if one is within that margin. Signs are counted likewise. A percentage is null where the mean size is within the margin. Agreement between methods doesn't show that they're right.", "quantities": [{"quantity": "the energy of W(solid) + 12 CH4(g) + 4 NH3(g) → W((CH3)3CN)2(CH3NCH2)(N(CH3)2)* + 15.5 H2(g), in eV", "methods_and_checks": ["Plane-wave PAW DFT. rev-vdW-DF2 made the structures and vibrations, from starts that learned potentials proposed, and r²SCAN+rVV10, optB88-vdW and RPBE are single points on those structures. optB88-vdW is close kin to rev-vdW-DF2, so their agreement shows little, and RPBE has no dispersion, so it binds large fragments too weakly. A star marks what is adsorbed. Each fragment is alone in its cell on a clean face, where a film that grows is crowded and rough. Energies are electronic, with no zero-point energy unless they say so. Against 9 binding energies of H, O and small molecules on Ru, Rh and Ir, derived from measurements, the mean absolute error was 0.33 eV (29% of the mean size) in rev-vdW-DF2, 0.49 (43%) in r²SCAN+rVV10, 0.33 (29%) in optB88-vdW and 0.29 (25%) in RPBE. In rev-vdW-DF2, all of them were too strong. RPBE's error is mostly that of NH₃ and two alkanes, which it binds too weakly or not at all. In rev-vdW-DF2, 7 differences between them of over 0.2 eV (0.61 on average) were 25% off, and 100% had the right sign. So rev-vdW-DF2 missed our pass mark (0.2 eV and 25%, with differences under 50% off and 85% right in sign). Trends between faces are barely tested. No measured case had a halogen, a precursor or a large ligand, or was on Mo or a compound. In all 26 whole reactions that were checked against tabulated enthalpies (of metal halides, carbonyls and RuO₄), all four methods put the way from the gaseous precursor to the film too far uphill, by a mean 1.6 to 1.9 eV a molecule (47% to 57% of the mean size). Their spread doesn't show this error, and how it's shared among the steps is unknown."], "members": [{"member": "W(110)", "rev-vdW-DF2": 5.18, "r²SCAN+rVV10": 6.0, "optB88-vdW": 4.83, "RPBE": 11.59}, {"member": "tetragonal WSi₂(112)", "rev-vdW-DF2": 7.5, "r²SCAN+rVV10": 8.56, "optB88-vdW": 6.98, "RPBE": 13.11}], "agreement": {"margin": 0.05, "all methods but RPBE": {"on_each_member's_sign": {"agree": 2, "disagree": 0}, "on_each_pair's_order": {"agree": 1, "disagree": 0}}, "all methods": {"on_each_member's_sign": {"agree": 2, "disagree": 0}, "on_each_pair's_order": {"agree": 1, "disagree": 0}}, "r²SCAN+rVV10 against rev-vdW-DF2": {"on_each_member's_sign": {"agree": 2, "disagree": 0}, "on_each_pair's_order": {"agree": 1, "disagree": 0}, "mean_difference": 0.94, "mean_absolute_difference_as_percent_of_the_mean_size": 14.8, "mean_absolute_difference_in_changes_between_members_as_percent_of_their_mean_size": 10.3}, "optB88-vdW against rev-vdW-DF2": {"on_each_member's_sign": {"agree": 2, "disagree": 0}, "on_each_pair's_order": {"agree": 1, "disagree": 0}, "mean_difference": -0.435, "mean_absolute_difference_as_percent_of_the_mean_size": 6.9, "mean_absolute_difference_in_changes_between_members_as_percent_of_their_mean_size": 7.3}, "RPBE against rev-vdW-DF2": {"on_each_member's_sign": {"agree": 2, "disagree": 0}, "on_each_pair's_order": {"agree": 1, "disagree": 0}, "mean_difference": 6.01, "mean_absolute_difference_as_percent_of_the_mean_size": 94.8, "mean_absolute_difference_in_changes_between_members_as_percent_of_their_mean_size": 34.5}}}]}